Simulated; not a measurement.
{"formula": "Cu3NbTe4", "space_group": "P-43m", "property": "point defect", "of": {"defect": "Nb on Cu's site"}, "method": {"name": "r²SCAN+rVV10 supercell at one k-point, searched from several starting structures in PBEsol, corrected for its size, and set against HSE06's band edges", "program": "VASP 6.6.1, with our DFT code for the band edges and the permittivity, and pydefect 0.10.1 for the correction", "known_error": "This sort of defect wasn't checked systematically, but donors' levels deeper than 0.1 eV were 0.4 eV from measured ones on average, and anion vacancies' 0.6 eV; formation energies were 0.5 eV off for Schottky and Frenkel pairs, nearly all in halides, and a like calculation of neutral oxygen vacancies was 0.8 eV off."}, "notes": ["Charges from +4 to −2 were calculated, in a supercell of 48 atoms whose images lie 10.2 Å apart. There, at one mean-value k-point, away from Γ, VASP relaxed 25 defect structures with PBEsol, and then, with r²SCAN+rVV10, the best at each charge that the defect held. A relaxation stops, often at its first step in the second functional, once it is predicted to gain under 4 meV more in the first or 8 meV in the second, and that gain is counted. One that runs out of steps may have up to 50 meV left. The size correction (after Kumagai and Oba) uses a static permittivity of 9.8.", "The remaining notes are on the crystal's structure and ground state.", "r²SCAN+rVV10 puts Cu's and Ag's filled d levels too high, so such a compound's gap is typically 0.6 to 1.1 eV too narrow, and can close."], "caution": "Some of these results are doubtful; see the notes after them.", "structure": {"cell": {"a": 5.906}, "sites": [["Cu", "3c", 0, 0.5, 0.5], ["Nb", "1b", 0.5, 0.5, 0.5], ["Te", "4e", 0.2408, 0.2408, 0.2408]], "relaxed_in": "r²SCAN+rVV10", "starting_structure": "a calculated one from the Materials Project"}, "values": {"host_band_gap_eV": 1.52, "stable_charges": [2, 1, 0, -1], "transition_levels": [{"charges": "+2/+1", "above_valence_band_eV": 0.08, "below_conduction_band_eV": 1.44}, {"charges": "+1/0", "above_valence_band_eV": 0.62, "below_conduction_band_eV": 0.9}, {"charges": "0/-1", "above_valence_band_eV": 1.24, "below_conduction_band_eV": 0.28}], "formation_energy_with_fermi_level_at_valence_band_top_eV": {"+2": 1.18, "+1": 1.27, "0": 1.89, "-1": 3.12, "-2": 4.92}, "formation_energy_with_fermi_level_in_mid_gap_eV": 1.89, "growth_for_these_energies": {"favours_the_defect": "most", "chemical_potentials_from_elements_at_0_K_eV": {"Nb": -0.65, "Cu": 0.0}, "in_equilibrium_with": ["elemental Cu", "solid NbTe₂ from the Materials Project"]}, "opposite_growth": {"chemical_potentials_from_elements_at_0_K_eV": {"Nb": -2.15, "Cu": -0.07}, "in_equilibrium_with": ["solid CuTe from the Materials Project"], "adds_to_formation_energy_eV": 1.42}, "unpaired_electrons": {"+2": 0, "+1": 1, "0": 2, "-1": 1}, "capture_of_a_carrier": {"charge_before": 1, "captures": "electron", "zero_phonon_line_eV": 0.9, "relaxation_energy_eV": 0.03, "mean_phonon_energy_meV": null, "huang_rhys_factor": null, "classical_barrier_to_nonradiative_capture_eV": null, "emission_peak_if_radiative_eV": 0.87, "emission_width_at_300_K_eV": 0.09}}, "ground_state": {"method": "r²SCAN+rVV10", "program": "our DFT code", "energy_above_hull_meV_per_atom": 0, "magnetic_order": "none"}, "notes_on_the_results": {"notes": ["Aligned by the mean electrostatic potential, HSE06's valence-band top lies 0.34 eV below r²SCAN+rVV10's, and its conduction-band bottom 0.11 eV above r²SCAN+rVV10's, whose gap is 1.07 eV with the supercell's settings. These values leave out spin–orbit coupling, which narrows the ground state's gap by 0.08 eV. Unless it is said below, a deep level stays put while those edges move, so its depth changes by that edge's shift.", "At a charge of +2, it has 4 Te at 2.72 Å and 2 Nb at 2.96 Å, where Cu had 4 Te at 2.59 Å and 2 Nb at 2.95 Å. At a charge of +1, with one unpaired electron and 83% of the atoms' spin on three Nb, it has 4 Te at 2.72 Å and 2 Nb at 2.98 Å, where Cu had 4 Te at 2.59 Å and 2 Nb at 2.95 Å. At a charge of 0, with two unpaired electrons and 52% of the atoms' spin on one Nb, it has 4 Te at 2.74 Å and 2 Nb at 3.00 Å, where Cu had 4 Te at 2.59 Å and 2 Nb at 2.95 Å. At a charge of −1, with one unpaired electron and 70% of the atoms' spin on one Nb, it has 4 Te at 2.72 Å and 2 Nb at 3.03 Å, where Cu had 4 Te at 2.59 Å and 2 Nb at 2.95 Å.", "At a charge of +1 the defect can capture an electron from the conduction-band bottom, which frees 0.90 eV. The atoms then move, by 1.6 amu^½ Å in mass-weighted distance, and give 0.03 eV to phonons, so the emission peaks at 0.87 eV. They relax too little within the cell for the phonons' energy to be told from noise, but by a classical estimate the band is 0.09 eV wide at half its height at 300 K. As it came, that energy is 22 meV, for a Huang–Rhys factor of 1.2, which is only for information. The two states' parabolas cross 7.0 eV up, which is the classical barrier to capture without light. Any error in HSE06's gap passes into these energies. This isn't the light of a transition within Nb's own d or f shells, which wasn't calculated. With so little relaxation the barrier can't be told from noise either. In our tests in GaN, this method's emission peaks were 0.15 to 0.9 eV too low.", "Where Nb has a partly filled d or f shell, its levels are less sure, since r²SCAN misplaces such a shell. That near the valence-band top, and at so high a charge, (+2/+1) may not lie in the gap at all, given the error of the correction for the cell's size.", "The level (+2/+1) lies inside r²SCAN's own valence band, and would leave the gap if it moved with that edge to HSE06's. Each charge's spin was chosen at a k-point that splits degenerate levels, and in PBEsol unless another came close there, so a higher one may be the true one. Only the nearest neighbours are listed, so longer bonds may be left out."]}, "run_times": {"this_property": ["Our DFT code, r²SCAN single point, 2 runs (8 atoms): 13 s (256 k-points) and 15 s (54 k-points) on 4 vCPUs.", "Our DFT code, r²SCAN single point with band energies, 3 runs (8 atoms): from 7 s (54 k-points, bands at 19 k-points) to 11 s (5×5×5 k-mesh, bands at 4 k-points) on 4 vCPUs (Intel Xeon), summing to 26 s.", "Our DFT code, HSE06 single point with band energies (8 atoms, 5×5×5 k-mesh, bands at 5 k-points): 77 s on 16 vCPUs (AMD EPYC).", "Our DFT code, r²SCAN DFPT Γ-point phonons, permittivity and Born charges with their ground state (8 atoms, 5×5×5 k-mesh, further k-points of its own for the field's response): 90 s on 16 vCPUs (AMD EPYC).", "pydefect, finite-size charge corrections, 24 runs: 2 to 3 s each on 4 vCPUs (AMD EPYC), summing to 61 s.", "Its runs, timed or not, include those on the perfect crystal, and any on an element, but not those behind its hull of competing phases."]}}